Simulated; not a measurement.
{"formula": "NaMnBrCl2", "space_group": "Cmcm", "property": "effective masses", "method": {"name": "r²SCAN+U without spin–orbit coupling or phonons, as the bare bands' conductivity masses, averaged over each edge's carriers at 300 K", "program": "The DFT code and BoltzTraP2 26.3.1", "known_error": "We have no test on magnets, whose masses depend strongly on the functional and the U."}, "notes": ["A carrier's mass is the harmonic mean over directions.", "The distance to the next band is the least at one k-point, among the states within 0.1 eV of the edge.", "The moments are held in their order, which a real crystal may have lost at 300 K. Another order, even of nearly the same energy, can halve or double a heavy mass.", "Values are capped at 50 mₑ. A heavier mass is only rough, and the interpolation's noise can make it far too light.", "These masses can depend strongly on the U, and with the same U two codes differed by a quarter in one of our tests. Real carriers in such a crystal may hop as small polarons, which are left out.", "Coordinates of k are in the reciprocal axes of the conventional cell.", "The remaining notes are on the crystal's structure and ground state.", "In our tests on five chlorides and bromides, the gap in r²SCAN with a U was up to 1.5 eV too narrow.", "r²SCAN+U can choose the wrong magnetic order, or give one to a crystal that really has none."], "values": {"electron_mass_mₑ": 2.0, "electron_masses_by_direction_mₑ": {"along a": 0.75, "along b": 5.3, "along c": "over 50"}, "electron_density_of_states_mass_mₑ": 3.8, "effective_density_of_conduction_states_at_300_K_per_cm3": 1.9e+20, "conduction_bottom_at": "zone-boundary point k = (0, 1, 0)", "distance_to_the_next_conduction_band_of_its_spin_eV": 0.2, "hole_mass_mₑ": 1.5, "hole_masses_by_direction_mₑ": {"along a": 0.55, "along c": 6.9, "along b": "over 50"}, "hole_density_of_states_mass_mₑ": 4.7, "effective_density_of_valence_states_at_300_K_per_cm3": 2.6e+20, "valence_top_at": "zone-boundary point k = (0, 1, 0.5)", "distance_to_the_next_valence_band_of_its_spin_eV": 0.02}, "structure": {"cell": {"a": 3.739, "b": 12.509, "c": 9.926}, "sites": [["Na", "4c", 0, 0.2341, 0.25], ["Mn", "4a", 0, 0, 0], ["Br", "4c", 0, 0.9134, 0.25], ["Cl", "8f", 0, 0.3697, 0.5647]], "relaxed_in": "r²SCAN+U (U = 1.7 eV on Mn)", "starting_structure": "a calculated one from the Alexandria database"}, "ground_state": {"method": "r²SCAN+U", "program": "dft", "energy_above_hull_meV_per_atom": 32, "magnetic_order": "antiferromagnetic"}, "notes_on_the_results": {"notes": ["The conduction band comes within 0.02 eV of its bottom at the zone-boundary point k = (0, 1, 0.5) too.", "Electrons, whose edge lies at the zone-boundary point k = (0, 1, 0): 0.75 mₑ along a, 5.33 along b and 1200 along c, with a harmonic mean of 1.96. Their band comes within 0.02 eV of that edge at the zone-boundary point k = (0, 1, 0.5), where the gap counts as direct. Their density-of-states mass, with all bands and valleys, is 3.83 mₑ. At the edge's own wavevector, the next band of its spin lies 0.61 eV higher. Among the states within 0.1 eV of the edge, that vertical distance falls to about 0.20 eV.", "Holes, whose edge lies at the zone-boundary point k = (0, 1, 0.5): 0.55 mₑ along a, 6.86 along c and over 85 along b, with a harmonic mean of 1.53. Their density-of-states mass, with all bands and valleys, is 4.73 mₑ. At the edge's own wavevector, the next band of its spin lies 0.14 eV lower. Among the states within 0.1 eV of the edge, that vertical distance falls to about 0.02 eV."]}, "run_times": {"this_property": ["r²SCAN+U single point with band energies, 5 runs (10 atoms, 160 k-points, spin-polarised): from 13 s (bands at 85 k-points) to 44 s (bands at 286 k-points) on 16 vCPUs (Intel Xeon), summing to 2.4 min.", "BoltzTraP2, band interpolation and Boltzmann transport (10 atoms, 12 bands, 600 irreducible k-points): 13 s on 4 vCPUs (Intel Xeon).", "Together these used 39 vCPU-minutes."]}}